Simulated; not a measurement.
{"formula": "Pd5Cu2Te", "space_group": "I4/mmm", "property": "relaxed structure and formation energy", "method": {"name": "r²SCAN", "program": "dft", "known_error": "On alloys and other crystals with few anions or none in our tests, it missed measured formation enthalpies by 0.05 eV per atom and volumes by 1.5% on average. Its competing phases and elements may have used any of our builds. Put on one zero, their energies agreed within 0.13 meV per atom in nine of ten, but about one magnetic run in fifty ended in another state."}, "notes": ["A learned potential took the relaxation's first steps, and DFT finished it. No distortion of lower symmetry was looked for, except any that an order of spins or orbitals brings, so the crystal may be unstable against one.", "The values with spin–orbit coupling rest on a further run, with no atom moved. All the others leave it out.", "The hull is built from a list of measured and predicted phases of these elements, in the same method. Most of those were relaxed by a learned potential and then loosely by DFT, which in a few left the potential's cell as it was.", "In our tests the cohesive energies of 22 transition metals missed by 0.4 eV per atom on average, and a compound carries its elements' errors in proportion.", "The states at the Fermi level are averaged over about 0.1 eV.", "A label such as Pd1 counts that element's sites, in the structure's order.", "The formation energy is relative to fcc Pd (ferromagnetic in r²SCAN, unlike the real metal; the moments lower that metal by about 10 meV per Pd atom), fcc Cu and trigonal Te.", "Our list of phases has no other structure of this formula, so none was compared."], "structure": {"cell": {"a": 5.708, "c": 7.349}, "sites": [["Pd", "2a", 0, 0, 0], ["Pd", "8f", 0.25, 0.25, 0.25], ["Cu", "4c", 0, 0.5, 0], ["Te", "2b", 0, 0, 0.5]], "relaxed_in": "r²SCAN", "before_relaxation": {"source": "a calculated one from the Alexandria database", "space_group": "I4/mmm", "cell": {"a": 5.766, "c": 7.443}, "sites": [["Pd", "2a", 0, 0, 0], ["Pd", "8f", 0.25, 0.25, 0.25], ["Cu", "4c", 0, 0.5, 0], ["Te", "2b", 0, 0, 0.5]]}}, "values": {"formation_energy_eV_per_atom": -0.143, "energy_above_hull_meV_per_atom": 57, "cohesive_energy_eV_per_atom": 3.96, "band_gap_eV": 0.0, "states_at_fermi_level_per_eV_per_atom": 0.34, "unenhanced_sommerfeld_coefficient_mJ_per_K2_per_mol_of_atoms": 0.81, "density_g_per_cm3": 10.91, "volume_Å3_per_atom": 14.96, "magnetic_order": "none", "formation_energy_with_spin_orbit_eV_per_atom": -0.137, "band_gap_with_spin_orbit_eV": 0.0, "states_at_fermi_level_with_spin_orbit_per_eV_per_atom": 0.35, "dimensions_of_bonding": 3, "is_polar": false, "nearest_neighbours_Å": {"Pd–Cu": 2.73, "Pd–Pd": 2.73, "Pd–Te": 2.73}, "neighbours": {"Pd1": "8 Pd at 2.73 Å and 4 Cu at 2.85 Å [cuboctahedron]", "Pd2": "6 Pd (2 at 2.73 and 4 at 2.85 Å), 4 Cu at 2.73 Å and 2 Te at 2.73 Å", "Cu": "10 Pd (8 at 2.73 and 2 at 2.85 Å) and 2 Te at 2.85 Å", "Te": "8 Pd at 2.73 Å and 4 Cu at 2.85 Å [TePd₈Cu₄ cuboctahedron]"}, "shortest_distances_of_other_pairs_Å": {"Cu–Cu": 3.67}, "lowest_mixture_of_other_formulas": [{"formula": "PdCu", "space_group": "Pm-3m", "share_of_atoms": 0.5, "formation_energy_eV_per_atom": -0.124, "structure_is_from": "the Materials Project"}, {"formula": "Pd5Te", "space_group": "C2/m", "share_of_atoms": 0.321, "formation_energy_eV_per_atom": -0.208, "structure_is_by_analogy": true}, {"formula": "Pd3Te2", "space_group": "R32", "share_of_atoms": 0.179, "formation_energy_eV_per_atom": -0.398, "structure_is_from": "OQMD"}], "energy_above_that_mixture_meV_per_atom": 57}, "notes_on_the_results": {"notes": ["No lower state came from starting with parallel spins."]}, "run_times": {"relaxation_and_ground_state": ["The learned potential PET-MAD, first guess at the structure, which DFT may not use (8 atoms): 11 s on 4 vCPUs (AMD EPYC).", "r²SCAN single point, 5 runs (8 atoms): from 8 s (7×7×7 k-mesh, light settings) to 14 s (7×7×7 k-mesh, spin-polarised, light settings) on 4 vCPUs (AMD EPYC), summing to 59 s.", "r²SCAN relaxation (8 atoms, 7×7×7 k-mesh, 5 steps): 16 s on 4 vCPUs (AMD EPYC).", "r²SCAN single point with band energies (8 atoms, 7×7×7 k-mesh, bands at 163 k-points): 23 s on 4 vCPUs (AMD EPYC).", "r²SCAN single point with density of states (8 atoms, 6×6×6 k-mesh, 12×12×12 k-mesh for the density of states): 12 s on 4 vCPUs (AMD EPYC).", "r²SCAN+SOC single point with density of states (8 atoms, 6×6×6 k-mesh, 12×12×12 k-mesh for the density of states): 14 s on 16 vCPUs (AMD EPYC).", "Together these used 12 vCPU-minutes."]}}